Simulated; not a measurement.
{"series": "Au adatoms on metals' bcc (211) faces", "what_changes": "the substrate's metal", "about": "These values are gathered from the members' own records, and the series may have further members that aren't given here. A pair of members is compared in the methods that have both. The methods disagree on it if two put it in opposite orders, each by more than any stated margin, and it's otherwise too close to tell if one is within that margin. Signs are counted likewise. A percentage is null where the mean size is within the margin. Agreement between methods doesn't show that they're right.", "quantities": [{"quantity": "barrier for hopping, in the easiest direction, in eV", "methods_and_checks": ["Plane-wave PAW in the DFT code. Sites and paths were searched on a learned potential that was corrected to each member's first method, and were converged in every semilocal one, while any hybrid's values are single points. A barrier for hopping is the highest saddle on the lowest route that was found from the adatom's lowest site to a copy of it, less that site's energy. On flat faces, mostly of metals, r²SCAN+rVV10's barriers have a median error of 26% against 87 measurements, which misses our mark of 20%."], "members": [{"member": "Mo(211)", "note": "Its own record lists a doubt.", "r²SCAN+rVV10": 0.26, "PBEsol": 0.247, "RPBE": 0.19}, {"member": "W(211)", "note": "Its own record lists a doubt.", "PBEsol": 0.31, "r²SCAN+rVV10": 0.31, "RPBE": 0.253}], "agreement": {"margin": 0.02, "all methods": {"on_each_member's_sign": {"agree": 2, "disagree": 0}, "on_each_pair's_order": {"agree": 1, "disagree": 0}}, "PBEsol against r²SCAN+rVV10": {"on_each_member's_sign": {"agree": 2, "disagree": 0}, "on_each_pair's_order": {"agree": 1, "disagree": 0}, "mean_difference": -0.0065, "mean_absolute_difference_as_percent_of_the_mean_size": 2.3, "mean_absolute_difference_in_changes_between_members_as_percent_of_their_mean_size": 26.0}, "RPBE against r²SCAN+rVV10": {"on_each_member's_sign": {"agree": 2, "disagree": 0}, "on_each_pair's_order": {"agree": 1, "disagree": 0}, "mean_difference": -0.0635, "mean_absolute_difference_as_percent_of_the_mean_size": 22.3, "mean_absolute_difference_in_changes_between_members_as_percent_of_their_mean_size": 26.0}}}, {"quantity": "adsorption energy, in eV", "methods_and_checks": ["Plane-wave PAW in the DFT code. Sites and paths were searched on a learned potential that was corrected to each member's first method, and were converged in every semilocal one, while any hybrid's values are single points. An adsorption energy is from the clean slab and the free atom, and is negative where the atom binds. Against 26 measured adsorption energies of metal atoms, nearly all on metals, r²SCAN+rVV10's median error is 26% (0.53 eV; always guessing the measured median gives 15%), and it binds too strongly in 21. That misses our mark of 10%."], "members": [{"member": "Mo(211)", "note": "Its own record lists a doubt.", "r²SCAN+rVV10": -4.504, "PBEsol": -4.467, "RPBE": -3.373}, {"member": "W(211)", "note": "Its own record lists a doubt.", "PBEsol": -4.517, "r²SCAN+rVV10": -4.538, "RPBE": -3.395}], "agreement": {"margin": 0.02, "all methods": {"on_each_member's_sign": {"agree": 2, "disagree": 0}, "on_each_pair's_order": {"agree": 1, "disagree": 0}}, "PBEsol against r²SCAN+rVV10": {"on_each_member's_sign": {"agree": 2, "disagree": 0}, "on_each_pair's_order": {"agree": 1, "disagree": 0}, "mean_difference": 0.029, "mean_absolute_difference_as_percent_of_the_mean_size": 0.6, "mean_absolute_difference_in_changes_between_members_as_percent_of_their_mean_size": 47.1}, "RPBE against r²SCAN+rVV10": {"on_each_member's_sign": {"agree": 2, "disagree": 0}, "on_each_pair's_order": {"agree": 1, "disagree": 0}, "mean_difference": 1.14, "mean_absolute_difference_as_percent_of_the_mean_size": 25.1, "mean_absolute_difference_in_changes_between_members_as_percent_of_their_mean_size": 35.3}}}]}